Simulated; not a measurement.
{"formula": "CdS", "space_group": "P6_3mc", "property": "the elastic constants, and the bulk, shear and Young's moduli", "method": {"name": "small strains, starting from the crystal as relaxed in vdW-DF3-opt2", "program": "VASP 6.6.1", "run_in": "vdW-DF3-opt2", "as_run": ["VASP strained the relaxed crystal, in vdW-DF3-opt2."], "in_general": "The cell is strained slightly along each independent direction, its atoms are relaxed, and the elastic constants are read from the stresses, in the ground state's own method and magnetic order. The moduli are Hill's means for a dense polycrystal at 0 K. They say how a perfect crystal gives at first, and nothing of when it yields or breaks. Our DFT code, VASP or ABINIT gives the forces and stresses, and our own scripts fit the constants to them. Outside our DFT code they also relax the atoms, and they correct VASP's stress for its cutoff."}, "notes": ["VASP strained the relaxed crystal, in vdW-DF3-opt2."], "values": {"bulk_modulus_in_GPa": 58, "shear_modulus_in_GPa": 16, "Young's_modulus_in_GPa": 43}, "structure": {"cell": {"a": 4.152, "c": 6.767}, "sites": [["Cd", "2b", "1/3", "2/3", 0], ["S", "2b", "1/3", "2/3", 0.376]], "relaxed_in": "vdW-DF3-opt2", "starting_structure": "a measured one from the Crystallography Open Database"}, "notes_on_the_results": {"notes": ["Elastic constants in GPa (atoms relaxed under strains of about 1%, x along a and y in the plane of a and b): C₁₁ = 80.1, C₁₂ = 50.3, C₁₃ = 43.0, C₃₃ = 90.0, C₄₄ = 13.6.", "A polycrystal, by Hill's mean: bulk modulus 58.1 GPa, shear modulus 15.7 GPa, Young's modulus 43.3 GPa, Poisson's ratio 0.38."]}, "run_times": {"this_calculation": ["The learned potential PET-OMat, finite-difference Hessian to precondition DFT's relaxation, 5 runs (4 atoms): 8 to 10 s each on 4 vCPUs (AMD EPYC), summing to 46 s.", "VASP, vdW-DF3-opt2 relaxation in a fixed cell for the elastic constants, 5 runs (4 atoms, 245 k-points): from 18 s (1 step) to 1.7 min (3 steps) on 16 vCPUs, summing to 4.3 min.", "Together these used 73 vCPU-minutes."]}}